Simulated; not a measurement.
{"formula": "KTlGa2I4", "space_group": "P2/m", "property": "Bader charges", "method": {"name": "r²SCAN+rVV10, with Bader's analysis of the density", "program": "our DFT code", "known_error": "In our tests on over 100 crystals, our DFT code's and VASP's mean charges of an element differed by 0.01 e in the median, and by about 0.3 e at most, in perchlorates, where our DFT code's match a calculation with all the electrons."}, "notes": ["A Bader charge is not an oxidation state: in a salt it's usually smaller, and in an alloy it also counts how the atoms share the space.", "Our own script averages the atoms' charges, and gives any maximum of the density on a bond between two like atoms of a non-metal or metalloid to those atoms.", "The values leave out spin–orbit coupling.", "The remaining notes are on the crystal's structure and ground state.", "Without spin–orbit coupling, the gap in r²SCAN+rVV10 of a halide of Tl or Pb is typically about 10% too narrow.", "With spin–orbit coupling a gap in r²SCAN+rVV10 is usually too narrow, so it needn't be nearer the real one than the gap without."], "structure": {"cell": {"a": 8.247, "b": 4.755, "c": 8.322, "beta": 109.23}, "sites": [["K", "1a", 0, 0, 0], ["Tl", "1e", 0.5, 0.5, 0], ["Ga", "1f", 0, 0.5, 0.5], ["Ga", "1g", 0.5, 0, 0.5], ["I", "2m", 0.2423, 0, 0.7312], ["I", "2n", 0.2547, 0.5, 0.2681]], "relaxed_in": "r²SCAN+rVV10", "starting_structure": "a calculated one from the Alexandria database"}, "values": {"mean_charges_e": {"K": 0.82, "Tl": 0.57, "Ga": 0.57, "I": -0.63}, "mean_basin_volumes_Å3": {"K": 22.3, "Tl": 33.6, "Ga": 25.2, "I": 50.5}}, "ground_state": {"method": "r²SCAN+rVV10", "program": "our DFT code", "energy_above_hull_meV_per_atom": 108, "magnetic_order": "none"}, "run_times": {"this_property": ["Our DFT code, r²SCAN+rVV10 single point with Bader charges (8 atoms, 120 k-points): 43 s on 4 vCPUs (Intel Xeon)."]}}